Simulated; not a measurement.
{"formula": "GaAlCrF6", "space_group": "C2", "property": "magnetic ordering temperature, exchange couplings and magnons", "method": {"name": "r²SCAN+U (U = 1 eV on Cr) fit to collinear orders' energies, with a classical Monte Carlo", "program": "The DFT code and UppASD 6.0.2", "known_error": "On oxides and fluorides with a U it was mostly too low, and came within a quarter of the measured ordering temperature for 7 of 9 in our first test but only 1 of 11 in a second, where it gave 0.1 to 2 times the measured one, and it was far too high for a ferromagnetic iodide."}, "notes": ["These values belong to the calculated collinear order, which may well not be the real one, and another order would have others.", "The couplings are from the energies of collinear orders, with the relaxed crystal held. 20 runs were made, in cells of up to 36 atoms. The k-meshes have 18 to 45 points.", "The model leaves out anisotropy, which can hold a collinear order against a small gain.", "The Curie–Weiss temperature is much rougher than an ordering temperature, and can have the wrong sign where couplings compete.", "A coupling's neighbours are the number of such pairs that an atom of its first site has, on average.", "With the same couplings, quantum spins S would have mean-field and Curie–Weiss temperatures (S + 1)/S times as large as these classical ones.", "With a U the couplings and magnons may still be too strong. Classical spins order too low, which can hide that in the temperature.", "The remaining notes are on the crystal's structure and ground state.", "In our tests on five chlorides and bromides, the gap in r²SCAN with a U was up to 1.5 eV too narrow. We have tested no fluoride, whose gap may be several eV too narrow.", "r²SCAN+U can choose the wrong magnetic order, or give one to a crystal that really has none."], "caution": "Some of these results are doubtful; see the notes after them.", "values": {"curie_temperature_K": null, "mean_field_temperature_K": null, "curie_weiss_temperature_K": 0.42, "model_keeps_the_order": false, "magnon_bandwidth_meV": null, "mean_spins_with_what_they_induce_μB": {"Cr": 4.0}, "chief_couplings": [{"pair": "Cr–Cr", "distance_Å": 5.22, "neighbours": 4, "J_meV": -0.05}, {"pair": "Cr–Cr", "distance_Å": 5.47, "neighbours": 2, "J_meV": 0.0}, {"pair": "Cr–Cr", "distance_Å": 5.58, "neighbours": 2, "J_meV": 0.11}, {"pair": "Cr–Cr", "distance_Å": 7.53, "neighbours": 4, "J_meV": 0.0}, {"pair": "Cr–Cr", "distance_Å": 7.59, "neighbours": 4, "J_meV": 0.02}, {"pair": "Cr–Cr", "distance_Å": 7.76, "neighbours": 2, "J_meV": 0.0}, {"pair": "Cr–Cr", "distance_Å": 7.87, "neighbours": 2, "J_meV": 0.01}]}, "structure": {"cell": {"a": 5.582, "b": 8.828, "c": 5.471, "beta": 90.83}, "sites": [["Ga", "2a", 0, 0, 0], ["Al", "2b", 0, 0.3118, 0.5], ["Cr", "2b", 0, 0.6501, 0.5], ["F", "4c", 0.1147, 0.4693, 0.6887], ["F", "4c", 0.1252, 0.176, 0.7085], ["F", "4c", 0.215, 0.8043, 0.6592]], "relaxed_in": "r²SCAN+U (U = 1 eV on Cr)", "starting_structure": "a calculated one from the Alexandria database"}, "ground_state": {"method": "r²SCAN+U", "program": "dft", "energy_above_hull_meV_per_atom": 162, "magnetic_order": "ferromagnetic", "kind_of_order_is_decided_in_this_method": false}, "notes_on_the_results": {"notes": ["They are fitted to E = −Σ J e·e over pairs of unit vectors, so a positive J favours parallel spins. There are 7 couplings, out to 7.9 Å, which take in those of longer bonds. The fit misses the energies by 0.00 meV per spin, where those energies span 0.36 meV per spin. One of the orders lies 0.17 meV per spin below the calculated order.", "All of one atom's couplings add up to: Cr +0.11 meV.", "Cooled in UppASD, the model ends in another collinear order, 0.17 meV per spin below this order. That gain is 75.8% of the cooled state's energy. In that state the Cr–Cr pairs at 5.22 Å that are parallel in this order have a mean cosine of −1.00, and the Cr–Cr pairs at 7.87 Å that are parallel in this order have a mean cosine of −1.00.", "In a classical Monte Carlo (UppASD) the cooled state orders at 1.2 K, against 1.7 K in mean field. Since that state isn't the collinear order that was calculated, neither of its temperatures is given as a value.", "The remaining notes are on the crystal's structure and ground state.", "The magnetic order is undecided, since the lowest states are too close to rank with confidence.", "The gap depends on the order: in r²SCAN+U and on the same k-points, another state, with opposed spins and no net moment, has a gap that is 0.07 eV wider."]}, "run_times": {"this_property": ["r²SCAN+U single point, 6 runs (18 atoms, spin-polarised): from 18 s (36 k-points) to 35 s (45 k-points) on 4 vCPUs (AMD EPYC), summing to 2.6 min.", "r²SCAN+U single point, 14 runs (spin-polarised): from 9 s (36 atoms, 18 k-points) to 31 s (36 atoms, 24 k-points) on 16 vCPUs (AMD EPYC), summing to 4.1 min.", "UppASD, classical Heisenberg Monte Carlo temperature scan with the model's ground state (1 spin and 10 couplings per cell, supercells of some thousands of spins): 41 s on 16 vCPUs (Intel Xeon).", "Together these used 86 vCPU-minutes."]}}